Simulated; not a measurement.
{"formula": "TiPt7", "space_group": "I4/mmm", "property": "electric field gradients and quadrupole couplings", "method": {"name": "r²SCAN", "program": "dft", "known_error": "These runs use's own PAW data, which differ from the ground state's."}, "notes": ["The gradients are for atoms at rest. Vzz is the tensor's principal value of largest size. A coupling is the size of eQVzz/h, for the isotope's tabulated quadrupole moment Q (Stone, IAEA, INDC(NDS)-0833, 2021). A site's number counts its element's sites in the structure's order.", "Spin–orbit coupling is left out, which can move the gradients at and beside Pt. In our tests it moved some heavy elements' by next to nothing, and Bi's in Bi₂Se₃ by over half."], "caution": "Some of these results are doubtful; see the notes after them.", "values": {"sites": {"Ti": {"Vzz_1e21_V_per_m2": -1.1, "asymmetry": 0.0, "isotope": "49Ti", "quadrupole_coupling_size_MHz": 6.59, "highest_NQR_line_MHz": 1.41}, "Pt1": {"Vzz_1e21_V_per_m2": -6.25, "asymmetry": 0.0, "Vzz_axis": "along c"}, "Pt2": {"Vzz_1e21_V_per_m2": 3.28, "asymmetry": 0.0, "Vzz_axis": "along c"}, "Pt3": {"Vzz_1e21_V_per_m2": -3.75, "asymmetry": 0.59, "Vzz_axis": "at right angles to c"}}}, "structure": {"cell": {"a": 3.929, "c": 15.734}, "sites": [["Ti", "2a", 0, 0, 0], ["Pt", "2b", 0, 0, 0.5], ["Pt", "4e", 0, 0, 0.2544], ["Pt", "8g", 0, 0.5, 0.1201]], "relaxed_in": "r²SCAN", "starting_structure": "a calculated one from the Alexandria database"}, "ground_state": {"method": "r²SCAN", "program": "dft", "energy_above_hull_meV_per_atom": 26, "magnetic_order": "none"}, "notes_on_the_results": {"notes": ["By Löwdin's projections in the DFT code, Pt1's d orbitals hold 8.90 electrons, and dxy + dx²−y² − (dxz + dyz)/2 − dz² is +0.05, with z along the axis of Vzz; Pt2's d orbitals hold 9.00 electrons, and dxy + dx²−y² − (dxz + dyz)/2 − dz² is −0.02, with z along the axis of Vzz; Pt3's d orbitals hold 8.95 electrons, and dxy + dx²−y² − (dxz + dyz)/2 − dz² is +0.04, with z along the axis of Vzz. These counts move charge from anions to cations, so they compare only between sites with like neighbours, and to about 0.03 electron. A positive imbalance makes Vzz more positive, but uneven p orbitals, which aren't counted, often outweigh it.", "The gradient at Pt1, Pt2 and Pt3 is what is left of large parts that cancel.", "At Ti, a coarser mesh of k-points may change the gradient by up to a quarter, or by 0.04 × 10²¹ V/m² where it is small.", "We haven't compared a gradient at Pt1, Pt2 and Pt3 with measurement, so the known error doesn't cover it."]}, "run_times": {"this_property": ["r²SCAN single point with electric field gradients (8 atoms, 3,087 k-points): 60 s on 4 vCPUs (Intel Xeon).", "r²SCAN single point with electric field gradients on a coarser k-mesh as a check (8 atoms, 1,600 k-points): 38 s on 4 vCPUs (Intel Xeon).", "r²SCAN single point (8 atoms, 800 k-points): 15 s on 4 vCPUs (AMD EPYC).", "Together these used 7.5 vCPU-minutes."]}}